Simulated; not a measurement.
{"formula": "Ti2Co2Pd", "space_group": "P4/mbm", "property": "electric field gradients and quadrupole couplings", "method": {"name": "r²SCAN", "program": "our DFT code", "known_error": "In our tests on 74 crystals, none a known magnet or with a U, 83 quadrupole couplings lay typically 10% from the measured ones, but small ones can be far off, and in four salts with nearly degenerate d orbitals Fe's Mössbauer splittings were mostly 1.6 to 3 times too large."}, "notes": ["The gradients are for atoms at rest. Vzz is the tensor's principal value of largest size. A coupling is the size of eQVzz/h, for the isotope's tabulated quadrupole moment Q (Stone, IAEA, INDC(NDS)-0833, 2021).", "The gradient at Pd is what is left of large parts that cancel. In our repeats of gradients over 0.3 × 10²¹ V/m² that passed our other checks, our DFT code's and VASP's sizes differed by over a quarter at 3 of 36 sites of Pd and 12 of 55 of Pt.", "The gradients are those of the magnetic state, whose order, uneven filling of the orbitals or slight distortion can give a site a gradient or an asymmetry that the structure's symmetry forbids. Where it makes a site's atoms differ, the largest is given. An NQR line leaves out the hyperfine field of that order, which would split it.", "The remaining notes are on the crystal's structure and ground state.", "r²SCAN puts the magnetic metals Cr, Fe and Co too low in energy beside many of their compounds, so one that has been made can seem unstable, most of all where that element is among its competing phases.", "r²SCAN can give a metal moments that are too large, or that the real one lacks, and can choose the wrong order."], "caution": "Some of these results are doubtful; see the notes after them.", "values": {"sites": {"Ti": {"Vzz_1e21_V_per_m2": 2.75, "asymmetry": 0.16, "isotope": "49Ti", "quadrupole_coupling_size_MHz": 16.4, "highest_NQR_line_MHz": 3.51}, "Co": {"Vzz_1e21_V_per_m2": 1.82, "asymmetry": 0.27, "Vzz_axis": "along c", "isotope": "59Co", "quadrupole_coupling_size_MHz": 18.5, "highest_NQR_line_MHz": 3.93}, "Pd": {"Vzz_1e21_V_per_m2": 5.88, "asymmetry": 0.0, "isotope": "105Pd", "quadrupole_coupling_size_MHz": 93.8, "highest_NQR_line_MHz": 28.1}}}, "structure": {"cell": {"a": 6.768, "c": 2.958}, "sites": [["Ti", "4g", 0.1772, 0.6772, 0], ["Co", "4h", 0.378, 0.878, 0.5], ["Pd", "2b", 0, 0, 0.5]], "relaxed_in": "r²SCAN", "starting_structure": "a calculated one from the Alexandria database"}, "ground_state": {"method": "r²SCAN", "program": "our DFT code", "energy_above_hull_meV_per_atom": 126, "magnetic_order": "antiferromagnetic"}, "notes_on_the_results": {"notes": ["By Löwdin's projections, Co's d orbitals hold 7.88 electrons, and dxy + dx²−y² − (dxz + dyz)/2 − dz² is −0.07, with z along the axis of Vzz. These counts move charge from anions to cations, so they compare only between sites with like neighbours, and to about 0.03 electron. A positive imbalance makes Vzz more positive, but uneven p orbitals, which aren't counted, often outweigh it.", "At Ti and Pd, a coarser mesh of k-points may change the gradient by up to a quarter, or by 0.04 × 10²¹ V/m² where it is small."]}, "run_times": {"this_property": ["Our DFT code, r²SCAN single point with electric field gradients, 2 runs (10 atoms, spin-polarised): 81 s (1,372 k-points) and 2.2 min (2,736 k-points) on 16 vCPUs (AMD EPYC).", "Our DFT code, r²SCAN single point (10 atoms, 648 k-points, spin-polarised): 53 s on 16 vCPUs (AMD EPYC).", "Together these used 71 vCPU-minutes."]}}